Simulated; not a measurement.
{"formula": "GeIrSe", "space_group": "P2_1", "property": "band gap under pressure", "method": {"name": "r²SCAN, from cells of slightly less and more volume with the shape and atoms relaxed, at 0 K", "program": "dft", "known_error": "In our tests of r²SCAN on nine mostly stiff crystals without moments, the gap's dE/d ln V was on average 1.0 eV from the measured one and its dE/dP 7 meV per GPa, though a soft crystal's error per GPa can be many times that."}, "notes": ["The slopes leave out spin–orbit coupling, which can change them.", "The remaining notes are on the crystal's structure and ground state.", "With spin–orbit coupling a gap in r²SCAN is usually too narrow, so it needn't be nearer the real one than the gap without."], "caution": "Some of these results are doubtful; see the notes after them.", "values": {"gap_slope_with_pressure_meV_per_GPa": 4.4, "gap_slope_with_log_volume_eV": -0.65, "least_direct_gap_slope_with_log_volume_eV": -2.31, "hydrostatic_bulk_modulus_GPa": 147}, "structure": {"cell": {"a": 6.167, "b": 6.13, "c": 6.267, "beta": 113.92}, "sites": [["Ge", "2a", 0.1481, 0, 0.1285], ["Ge", "2a", 0.345, 0.494, 0.4279], ["Ir", "2a", 0.2708, 0.139, 0.5432], ["Ir", "2a", 0.2771, 0.64, 0.0442], ["Se", "2a", 0.1539, 0.7529, 0.6243], ["Se", "2a", 0.3368, 0.2591, 0.9382]], "relaxed_in": "r²SCAN", "starting_structure": "a calculated one from the Alexandria database"}, "ground_state": {"method": "r²SCAN", "program": "dft", "energy_above_hull_meV_per_atom": 43, "band_gap_eV": 0.96, "band_gap_with_spin_orbit_eV": 0.82, "magnetic_order": "none"}, "notes_on_the_results": {"notes": ["With 2% less and more volume (steps of 0.02 in ln V), and the shape and atoms relaxed, the pressure changes by +3.08 and −2.79 GPa, which is a bulk modulus of 147 GPa. Each 1% of volume changes a by 0.36%, b by 0.30% and c by 0.32%, and the angles too.", "The r²SCAN gap changes by +11 meV when squeezed and by −15 meV when stretched, so dE/d ln V is −0.65 eV and dE/dP is 4.4 meV per GPa.", "The least direct gap changes by +47 meV when squeezed and by −45 meV when stretched, so its dE/d ln V is −2.31 eV and its dE/dP is 15.8 meV per GPa.", "A slope of under 1 eV in the volume is within the method's error, so even its sign is unsure.", "The remaining notes are on the crystal's structure and ground state.", "The crystal lies 43 meV per atom above another structure of this formula, one built by analogy with a form of IrGeAs, in space group P2_1/c.", "At its size, the gap in r²SCAN is typically 20 to 40% too narrow, by our tests, and can be under half the real one."]}, "run_times": {"this_property": ["r²SCAN relaxation in a fixed cell, 7 runs (12 atoms, 180 k-points): from 22 s (3 steps) to 45 s (6 steps) on 16 vCPUs (AMD EPYC), summing to 4.0 min.", "r²SCAN single point with band energies, 2 runs (12 atoms, 48 k-points, bands at 57 k-points): 19 to 26 s each on 4 vCPUs (AMD EPYC).", "r²SCAN single point with band energies (12 atoms, 5×5×5 k-mesh, bands at 57 k-points): 15 s on 16 vCPUs (AMD EPYC).", "Together these used 70 vCPU-minutes."]}}